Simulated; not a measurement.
{"formula": "In3ZrF7", "space_group": "P1", "property": "relaxed structure and formation energy", "method": {"name": "r²SCAN+rVV10", "program": "dft", "known_error": "On layered crystals in our tests, it missed measured formation enthalpies by 0.08 eV per atom and volumes by 1.9% on average; but in 131 F-rich crystals, r²SCAN+rVV10, mostly without a U, made every volume smaller than the measured one, by 6% on average. Its competing phases and elements may have used any of our builds. Put on one zero, their energies agreed within 0.13 meV per atom in nine of ten, but about one magnetic run in fifty ended in another state."}, "notes": ["The hull is built from a list of measured and predicted phases of these elements, in the same method. Most of those were relaxed by a learned potential and then loosely by DFT, which in a few left the potential's cell as it was.", "In our tests the cohesive energies of 22 transition metals missed by 0.4 eV per atom on average, and a compound carries its elements' errors in proportion.", "A label such as In1 counts that element's sites, in the structure's order.", "The formation energy is relative to fcc In, ω-Zr (lower in r²SCAN+rVV10 than its usual form) and F₂ molecules.", "Our list of phases has no other structure of this formula, so none was compared.", "The gap of a halide in r²SCAN+rVV10 is typically 25 to 35% too narrow, by our tests."], "caution": "Some of these results are doubtful; see the notes after them.", "structure": {"cell": {"a": 5.223, "b": 6.39, "c": 6.407, "alpha": 105.53, "beta": 108.59, "gamma": 93.67}, "sites": [["In", "1a", 0, 0, 0], ["In", "1a", 0.2356, 0.77, 0.447], ["In", "1a", 0.7243, 0.1811, 0.4178], ["Zr", "1a", 0.4773, 0.4727, 0.8978], ["F", "1a", 0.1809, 0.3808, 0.5752], ["F", "1a", 0.201, 0.3627, 0.0189], ["F", "1a", 0.3697, 0.7727, -0.0757], ["F", "1a", 0.5876, 0.1721, 0.822], ["F", "1a", 0.7428, 0.5587, 0.7539], ["F", "1a", 0.7596, 0.5726, 0.2164], ["F", "1a", 0.9773, 0.972, 0.6392]], "relaxed_in": "r²SCAN+rVV10", "before_relaxation": {"source": "a calculated one from the Alexandria database", "space_group": "P1", "cell": {"a": 5.795, "b": 6.34, "c": 6.819, "alpha": 105.71, "beta": 109.77, "gamma": 91.78}, "sites": [["In", "1a", 0, 0, 0], ["In", "1a", 0.2229, 0.7613, 0.4557], ["In", "1a", 0.7534, 0.206, 0.4586], ["Zr", "1a", 0.4896, 0.4856, 0.9229], ["F", "1a", 0.1879, 0.4314, 0.6329], ["F", "1a", 0.2757, 0.357, 0.0567], ["F", "1a", 0.3972, 0.7945, 0.0154], ["F", "1a", 0.589, 0.1839, 0.8001], ["F", "1a", 0.6976, 0.6032, 0.7738], ["F", "1a", 0.788, 0.5519, 0.2057], ["F", "1a", 0.9921, 0.9692, 0.6533]]}}, "values": {"formation_energy_eV_per_atom": -2.834, "energy_above_hull_meV_per_atom": 60, "cohesive_energy_eV_per_atom": 4.66, "band_gap_eV": 2.3, "gap_is_direct": false, "least_direct_gap_eV": 2.8, "density_g_per_cm3": 4.9, "volume_Å3_per_atom": 17.52, "magnetic_order": "none", "dimensions_of_bonding": 2, "is_polar": true, "nearest_neighbours_Å": {"Zr–F": 2.0, "In–F": 2.23}, "neighbours": {"In1": "5 F at 2.23 to 2.83 Å [1 more F at 3.34 Å]", "In2": "4 F (2 at 2.33 to 2.49 and 2 at 2.85 to 2.91 Å, the nearest two 77° apart) [InF₄, all to one side, with angles of 57 to 110°; 1 more F at 3.00 Å]", "In3": "3 F (1 at 2.36, 1 at 2.39 and 1 at 2.74 Å, the nearest two 76° apart) [InF₃, with angles of 72, 76 and 102°; 1 more F at 2.91 Å]", "Zr": "6 F at 2.00 to 2.05 Å [ZrF₆ octahedron, angles 85 to 96°]", "F1": "1 Zr at 2.05 Å and 2 In at 2.39 and 2.85 Å", "F2, F3, F4 and F6": "1 Zr at 2.00 to 2.02 Å and 1 In at 2.44 to 2.58 Å (Zr–F–In 135 to 143°)", "F5": "1 Zr at 2.02 Å and 2 In at 2.74 and 2.83 Å", "F7": "3 In (1 at 2.23, 1 at 2.33 and 1 at 2.36 Å)"}, "shortest_distances_of_other_pairs_Å": {"In–In": 3.4, "In–Zr": 3.79}, "lowest_mixture_of_other_formulas": [{"formula": "InZr3F15", "space_group": "R-3c", "share_of_atoms": 0.576, "formation_energy_eV_per_atom": -3.829, "structure_is_from": "the Materials Project"}, {"formula": "InF3", "space_group": "Pnma", "share_of_atoms": 0.242, "formation_energy_eV_per_atom": -2.841, "structure_is_by_analogy": true}, {"formula": "In", "share_of_atoms": 0.182}], "energy_above_that_mixture_meV_per_atom": 60}, "notes_on_the_results": {"notes": ["DFT reaches this structure both by itself and after a learned potential has taken the relaxation's first steps. No distortion of lower symmetry was looked for, except any that an order of spins or orbitals brings, so the crystal may be unstable against one.", "The crystal's relaxation moved far from the starting structure.", "Through its 5 F, In1 shares an edge with 1 In, and corners with 2 In (In–F–In 124 to 147°) and 4 Zr. Through its 4 F, In2 shares edges with 1 In and 1 Zr, and corners with 2 In (In–F–In 111 to 114°) and 1 Zr. Through its 3 F, In3 shares corners with 4 In (In–F–In 111 to 147°) and 2 Zr. Through its 6 F, Zr shares an edge with 1 In, and corners with 7 In.", "The strongest bonds, judged by their lengths, form layers, and the shortest contact between those is In–F at 2.58 Å.", "The InF₃ in the mixture lies 9 meV per atom below a measured form, which is in space group R-3c (COD 1535574).", "No moments survive from a start with parallel spins.", "The band gap is indirect, from Γ to a point near k = (−0.27, 0.28, 0.44). The least direct gap lies at a point near k = (−0.25, 0.28, 0.29). Here k is in the reciprocal axes of the conventional cell."]}, "run_times": {"relaxation_and_ground_state": ["The learned potential PET-MAD, first guess at the structure, which DFT may not use (11 atoms): 13 s on 4 vCPUs (AMD EPYC).", "r²SCAN+rVV10 single point, 2 runs (11 atoms, 48 k-points, spin-polarised): 8 to 10 s each on 16 vCPUs (AMD EPYC).", "r²SCAN+rVV10 relaxation, 4 runs (11 atoms): from 7 s (36 k-points, 3 steps) to 18 s (210 k-points, 2 steps) on 16 vCPUs (AMD EPYC), summing to 53 s.", "r²SCAN+rVV10 single point with band energies, 2 runs (11 atoms, 60 k-points): 8 s (bands at 37 k-points) and 13 s (bands at 179 k-points) on 16 vCPUs (AMD EPYC).", "r²SCAN+rVV10 single point with band energies (11 atoms, 60 k-points, bands at 15 k-points): 12 s on 4 vCPUs (AMD EPYC).", "Together these used 26 vCPU-minutes."]}}